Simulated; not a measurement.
{"formula": "HgRh2S4", "space_group": "Fd-3m", "property": "orbital make-up of the electronic states", "method": {"name": "r²SCAN, with Löwdin's projections of the states", "program": "our DFT code", "known_error": "In our tests on 61 crystals, our DFT code and VASP agreed within 0.05 eV on a centre and 1 point on a share nine times in ten, but another choice of orbitals often changes a share by 10 to 60% of itself, and typically moves a centre by 0.1 eV, or by 0.3 for an early metal's d and 0.7 for a metal's p."}, "notes": ["Our DFT code projects the states on free atoms' orbitals, made orthogonal by Löwdin's method, and our own script averages over energy, so counts and shares are approximate.", "A shell's centre is the mean energy of the middle 80% of its filled states, over all its element's atoms, and its marks are the means around their 10% and 90% points. Its count includes its share of the bonds, so a formally empty shell has one too.", "Energies are from the valence-band top, and states are counted down to −12 eV, or −17 for Hg 5d and S 3p. A shell may have gaps between its marks, so its centre is a mean and needn't be a level. Weight in a distant band can pull a mark far out, and the centre too.", "The shares of the highest filled and the lowest empty state are means over any states that are degenerate with them. Those within 0.3 eV can differ, since a flatter band nearby can outweigh that state.", "The rest of the states lies in shells that aren't named, such as most elements' outer s, or in no orbital, as between the atoms. Most metals' empty p shells aren't projected on, so their neighbours' counts and shares take in part of that weight.", "These states are calculated without spin–orbit coupling, which would split Hg 5d."], "caution": "The crystal's structure or ground state is in some doubt; see the notes after the results.", "structure": {"origin_choice": 2, "cell": {"a": 10.212}, "sites": [["Hg", "8a", 0.125, 0.125, 0.125], ["Rh", "16d", 0.5, 0.5, 0.5], ["S", "32e", 0.2683, 0.2683, 0.2683]], "relaxed_in": "r²SCAN", "starting_structure": "a calculated one, made by putting other elements into a structure from the Materials Project or the Crystallography Open Database and relaxing it with the learned potential PET-OMat"}, "values": {"filled_shells": {"Hg 5d": {"electrons_per_atom": 9.9, "centre_eV": -6.84, "lower_mark_eV": -7.3, "upper_mark_eV": -4.8}, "Rh 4d": {"electrons_per_atom": 7.8, "centre_eV": -2.49, "lower_mark_eV": -5.1, "upper_mark_eV": -0.7}, "S 3p": {"electrons_per_atom": 4.5, "centre_eV": -3.51, "lower_mark_eV": -6.4, "upper_mark_eV": -0.7}}, "shares_within_0.3_eV_of_the_valence_band_top_percent": {"S 3p": 56, "Rh 4d": 38, "Hg 5d": 2, "the rest": 3}, "shares_within_0.3_eV_of_the_conduction_band_bottom_percent": {"Rh 4d": 48, "S 3p": 21, "the rest": 30}, "shares_of_the_highest_filled_state_percent": {"S 3p": 53, "Rh 4d": 42, "Hg 5d": 2, "the rest": 3}, "shares_of_the_lowest_empty_state_percent": {"Rh 4d": 51, "S 3p": 17, "the rest": 31}}, "ground_state": {"method": "r²SCAN", "program": "our DFT code", "energy_above_hull_meV_per_atom": 0, "magnetic_order": "none"}, "notes_on_the_results": {"notes": ["The remaining notes are on the crystal's structure and ground state.", "Without spin–orbit coupling, a narrow gap in r²SCAN of a compound of Sb, Te, Hg or Tl can be too wide as well as too narrow."]}, "run_times": {"this_property": ["Our DFT code, r²SCAN single point with density of states (14 atoms, 5×5×5 k-mesh, 10×10×10 k-mesh for the density of states): 10 s on 16 vCPUs (Intel Xeon)."]}}